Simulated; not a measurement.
{"formula": "NpBr4F", "space_group": "I4/m", "property": "Mössbauer parameters", "of": {"nucleus": "237Np"}, "method": {"name": "r²SCAN+rVV10", "program": "dft", "known_error": "In our tests its isomer shifts missed 6 measured ones by 6 mm/s on average, of a range of 92."}, "notes": ["The parameters are for atoms at rest. They are calculated with harder PAW data than usual. Velocities are for the γ ray of 59.54 keV. The coupling is eQVzz, for the ground level's tabulated quadrupole moment Q of +3886 mb (Stone, IAEA, INDC(NDS)-0833, 2021).", "The isomer shift is against NpAl₂, from the density at the nucleus by a straight line that is fitted to the measured shifts of 6 sites. So few sites, of which only one is in a metal, make the known error itself unsure. The one of Np(VI) was missed by 16 mm/s when it was left out of the fit. We haven't compared this nucleus's calculated couplings with measured ones.", "Spin–orbit coupling is left out, which can move the gradients at and beside Np. In our tests it moved some heavy elements' by next to nothing, and Bi's in Bi₂Se₃ by over half.", "The gradients are those of the magnetic state, whose order, uneven filling of the orbitals or slight distortion can give a site a gradient or an asymmetry that the structure's symmetry forbids.", "The remaining notes are on the crystal's structure and ground state.", "A partly filled 5f shell has several states in r²SCAN, and a calculation can end in one that is up to 0.1 eV per atom above the lowest, with another gap and another ranking of the magnetic orders.", "The ground state's moments on neptunium are the spins alone, without the orbital moments that spin–orbit coupling brings. The real moments on neptunium, and their order, may be quite different, or they may vanish.", "r²SCAN puts the filled 5f levels of neptunium too high and the empty ones too low, so the real gap may be much wider than r²SCAN's, as it was by 1.5 to 2 eV in our tests of three dioxides.", "r²SCAN+rVV10 can choose the wrong magnetic order, or give one to a crystal that really has none."], "caution": "The crystal's structure or ground state is in some doubt; see the notes after the results.", "structure": {"cell": {"a": 9.21, "c": 4.462}, "sites": [["Np", "2a", 0, 0, 0], ["Br", "8h", 0.0749, 0.2755, 0], ["F", "2b", 0, 0, 0.5]], "relaxed_in": "r²SCAN+rVV10", "starting_structure": "a calculated one from the Alexandria database"}, "values": {"sites": {"Np": {"isomer_shift_mm_per_s": -19, "quadrupole_coupling_mm_per_s": null}}}, "ground_state": {"method": "r²SCAN+rVV10", "program": "dft", "energy_above_hull_meV_per_atom": 63, "magnetic_order": "ferromagnetic", "kind_of_order_is_decided_in_this_method": false}, "notes_on_the_results": {"notes": ["At Np the calculation gives a quadrupole coupling eQVzz of −32.39 mm/s, from Vzz = −16.6 along c (towards a neighbouring F) and η = 0.88, with Vzz in 10²¹ V/m².", "No quadrupole coupling is given as a value, since the f shell may be partly filled, and this calculation can't be relied on for which of its orbitals are filled.", "No hyperfine field is given, since at Np it usually comes mostly from the 5f electrons' orbital moment, which needs spin–orbit coupling.", "The remaining notes are on the crystal's structure and ground state.", "The magnetic order is undecided, since an order that lay near or below parallel spins in rougher runs has no final run on this structure.", "A distortion to a lower symmetry shifts atoms by up to 0.02 Å, which is averaged out in the structure that is given."]}, "run_times": {"this_property": ["r²SCAN+rVV10 single point with electric field gradients (12 atoms, 112 k-points, spin-polarised, 800 eV cutoff): 4.0 min on 16 vCPUs (AMD EPYC)."]}}